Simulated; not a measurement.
{"conductor": "Pt2Al3 (space group P-3m1)", "space_group": "P-3m1 (164)", "shape": "a free-standing (0001) film with both faces ending in Al that, as cut, lies 0.97 Å above the next layer, of Pt", "atoms_in_the_bare_cut's_repeat": "Al3Pt2", "nominal_thickness_nm_at_r²SCAN's_lattice": 0.52, "series": ["The (0001) films of Pt2Al3 (space group P-3m1) with both faces ending in Al that, as cut, lies 0.97 Å above the next layer, of Pt"], "about": "The ballistic conductance counts the channels that are open along the current, with the atoms at rest. It's the most that this perfect periodic structure could pass, with ideal contacts, and isn't a resistivity: a real line conducts far less once it's longer than a mean free path, and roughness can scatter its surface's states most.", "method": "Plane-wave PAW DFT in VASP, in r²SCAN, PBEsol, RPBE and PBEsol+SOC, at 450 eV, with the datasets Al and Pt, about 15 Å of vacuum and no dipole correction. The structure is r²SCAN's, and in PBEsol and RPBE it's scaled evenly to that method's own bulk volume, without being relaxed again. PBEsol+SOC adds spin–orbit coupling to PBEsol's converged potential, without further self-consistency. The self-consistent run, which gives the work function, has a Gaussian smearing of 0.06 eV, and k-points that span 60 Å or more. In its fixed potential we took the bands and their slopes at 502 k-points in r²SCAN, on a mesh that is 4 times as fine near the Fermi level. Our own script then continued each level linearly across its cell of that mesh, found the chemical potential at 300 K, and averaged the number of open channels over the electrons' energies. The bulk's values are calculated likewise, along the same direction. The nominal thickness is that of a layer that holds the conductor's atoms at the bulk's mean volume for an atom. The excess energy is at 0 K, over as much of the bulk crystal as its atoms make. 1 fΩ m² is 10⁻¹⁵ Ω m², and one quantum is 77.5 µS.", "structure_found_by": "It's a flat cut through the crystal. It keeps r²SCAN's bulk lattice along its plane, in the shortest repeat. PBEsol relaxed all its atoms, both as cut and from a shaken start with no symmetry. The shaken one ended no lower, to within 4 meV, so r²SCAN then relaxed the other. Longer repeats and other packings weren't searched, so it needn't be the lowest form, and a real film might reconstruct or break up. r²SCAN's relaxation has 0.1 eV of smearing, and k-points that span 40 Å or more. With those it also tried a start with parallel moments and one with mixed signs. No moment of 0.1 μB stayed that lowers the cell by 3 meV, so the final runs start with no spin.", "tests": "Our sums gave free electrons' exact conductance within 1% in one, two and three dimensions, but they can miscount at a node or a small gap, usually upwards, unless the mesh there is very fine. Several metals' bulk conductances are within about 1% of those that a second code, our DFT code, gave by another method, and CoSi's and CuAl2's within 3%. A finer mesh moved most tested bulks' by at most about 1%. In seven films, of Cu, Ru, Mo, NiAl, MoP, CoSi and NbAs, a cutoff of 600 eV, 5 Å more vacuum, denser k-points or a finer mesh for the bands moved r²SCAN's conductance by at most 1.1%, its excess energy by 0.4% and its work function by 0.03 eV (0.7%). ", "lab_check": "The conductance hasn't been checked against measurements. The work functions missed our check, on 24 clean faces of ten elements, in films of 1.5 nm or more, against Derry, Kern and Worth's recommended values (as arXiv:1902.07811 quotes them). On average r²SCAN's were 0.28 eV (5.9%) off, PBEsol's 0.20 eV (4.2%) and RPBE's 0.41 eV (8.7%), mostly too low, where our mark was 5%. Their changes between faces were 38 to 43% off, against a mark of 35%, though about 89% had the right sign.", "results": {"r²SCAN": {"ballistic_conductance_along": {"[11-20]": {"in_quanta_of_2e2_over_h_per_nm_of_width": 4.27, "per_area_of_the_cross_section_per_fOhm_m2": 0.637, "the_bulk's_per_fOhm_m2": 0.484, "over_the_bulk's": 1.32, "quanta_with_the_chemical_potential_shifted_by_eV": {"-0.2": 4.15, "-0.1": 4.95, "+0.1": 3.3, "+0.2": 2.65}, "conductivity_over_the_bulk's_if_all_states_had_one_lifetime": 1.1}, "[1-100]": {"in_quanta_of_2e2_over_h_per_nm_of_width": 4.26, "per_area_of_the_cross_section_per_fOhm_m2": 0.637, "the_bulk's_per_fOhm_m2": 0.483, "over_the_bulk's": 1.32, "quanta_with_the_chemical_potential_shifted_by_eV": {"-0.2": 4.16, "-0.1": 4.94, "+0.1": 3.3, "+0.2": 2.65}, "conductivity_over_the_bulk's_if_all_states_had_one_lifetime": 1.1}}, "density_of_states_at_the_chemical_potential_per_eV_and_atom_of_the_conductor": 0.307, "the_bulk's_density_of_states": 0.167, "work_function_eV": 4.51, "excess_energy_eV_per_atom": 0.602, "excess_energy_per_nominal_surface_J_m2": 1.57}, "PBEsol": {"lengths_scaled_by": 0.9989, "ballistic_conductance_along": {"[11-20]": {"in_quanta_of_2e2_over_h_per_nm_of_width": 4.31, "per_area_of_the_cross_section_per_fOhm_m2": 0.644, "the_bulk's_per_fOhm_m2": 0.485, "over_the_bulk's": 1.33, "quanta_with_the_chemical_potential_shifted_by_eV": {"-0.2": 4.19, "-0.1": 5.0, "+0.1": 3.37, "+0.2": 2.65}, "conductivity_over_the_bulk's_if_all_states_had_one_lifetime": 1.13}, "[1-100]": {"in_quanta_of_2e2_over_h_per_nm_of_width": 4.33, "per_area_of_the_cross_section_per_fOhm_m2": 0.647, "the_bulk's_per_fOhm_m2": 0.486, "over_the_bulk's": 1.33, "quanta_with_the_chemical_potential_shifted_by_eV": {"-0.2": 4.2, "-0.1": 5.0, "+0.1": 3.39, "+0.2": 2.67}, "conductivity_over_the_bulk's_if_all_states_had_one_lifetime": 1.13}}, "density_of_states_at_the_chemical_potential_per_eV_and_atom_of_the_conductor": 0.312, "the_bulk's_density_of_states": 0.176, "work_function_eV": 4.45, "excess_energy_eV_per_atom": 0.597, "excess_energy_per_nominal_surface_J_m2": 1.56}, "RPBE": {"lengths_scaled_by": 1.0132, "ballistic_conductance_along": {"[11-20]": {"in_quanta_of_2e2_over_h_per_nm_of_width": 4.39, "per_area_of_the_cross_section_per_fOhm_m2": 0.646, "the_bulk's_per_fOhm_m2": 0.474, "over_the_bulk's": 1.36, "quanta_with_the_chemical_potential_shifted_by_eV": {"-0.2": 4.2, "-0.1": 5.06, "+0.1": 3.36, "+0.2": 2.63}, "conductivity_over_the_bulk's_if_all_states_had_one_lifetime": 1.17}, "[1-100]": {"in_quanta_of_2e2_over_h_per_nm_of_width": 4.4, "per_area_of_the_cross_section_per_fOhm_m2": 0.648, "the_bulk's_per_fOhm_m2": 0.476, "over_the_bulk's": 1.36, "quanta_with_the_chemical_potential_shifted_by_eV": {"-0.2": 4.22, "-0.1": 5.06, "+0.1": 3.39, "+0.2": 2.66}, "conductivity_over_the_bulk's_if_all_states_had_one_lifetime": 1.17}}, "density_of_states_at_the_chemical_potential_per_eV_and_atom_of_the_conductor": 0.316, "the_bulk's_density_of_states": 0.181, "work_function_eV": 4.29, "excess_energy_eV_per_atom": 0.502, "excess_energy_per_nominal_surface_J_m2": 1.28}, "PBEsol+SOC": {"lengths_scaled_by": 0.9989, "ballistic_conductance_along": {"[11-20]": {"in_quanta_of_2e2_over_h_per_nm_of_width": 4.26, "per_area_of_the_cross_section_per_fOhm_m2": 0.637, "the_bulk's_per_fOhm_m2": 0.478, "over_the_bulk's": 1.33, "quanta_with_the_chemical_potential_shifted_by_eV": {"-0.2": 4.04, "-0.1": 4.97, "+0.1": 3.23, "+0.2": 2.63}, "conductivity_over_the_bulk's_if_all_states_had_one_lifetime": 1.11}, "[1-100]": {"in_quanta_of_2e2_over_h_per_nm_of_width": 4.28, "per_area_of_the_cross_section_per_fOhm_m2": 0.639, "the_bulk's_per_fOhm_m2": 0.474, "over_the_bulk's": 1.35, "quanta_with_the_chemical_potential_shifted_by_eV": {"-0.2": 4.06, "-0.1": 4.97, "+0.1": 3.25, "+0.2": 2.64}, "conductivity_over_the_bulk's_if_all_states_had_one_lifetime": 1.11}}, "density_of_states_at_the_chemical_potential_per_eV_and_atom_of_the_conductor": 0.34, "the_bulk's_density_of_states": 0.178}}, "agreement_on_the_conductance_per_area": {"[11-20]": {"range_across_methods_as_percent_of_their_mean": 2, "it_is": "above the bulk's in every method"}, "[1-100]": {"range_across_methods_as_percent_of_their_mean": 2, "it_is": "above the bulk's in every method"}}, "inside_the_film": {"about": "In r²SCAN. The shares of the conductance along [11-20] weigh each state by its projections on the atoms' spheres, which favour d orbitals.", "layers": 5, "spacings_of_the_top_layers_in_the_bulk_and_here_A": [[0.968, 0.75], [0.864, 0.941], [0.864, 0.941]], "percent_of_the_conductance_by_layer_from_the_top": [["Al", 7.6], ["Pt", 39.1], ["Al", 6.7], ["Pt", 39.1], ["Al", 7.6]]}, "structure_in_r²SCAN": {"repeat_A": [[4.2083, 0.0, 0.0], [2.1041, 3.6445, 0.0]], "currents'_directions": {"[11-20]": [1.0, 0.0, 0.0], "[1-100]": [0.0, -1.0, 0.0]}, "atoms_A": [["Al", 6.312, 1.215, 7.659], ["Pt", 2.104, -1.215, 8.409], ["Al", 4.208, 0.0, 9.35], ["Pt", 6.312, 1.215, 10.291], ["Al", 2.104, -1.215, 11.041]]}, "run_times": ["r²SCAN relaxation of a bulk crystal, in VASP, 2 runs (5 atoms): 61 to 203 s each on 16 vCPUs (AMD EPYC, Intel Xeon).", "r²SCAN bands of a bulk crystal, in VASP (5 atoms): 246 s on 32 vCPUs (AMD EPYC).", "PBEsol relaxation of a bulk crystal, in VASP, 2 runs (5 atoms): 23 to 69 s each on 16 vCPUs (AMD EPYC).", "PBEsol bands of a bulk crystal, in VASP (5 atoms): 150 s on 32 vCPUs (Intel Xeon).", "RPBE relaxation of a bulk crystal, in VASP, 2 runs (5 atoms): 21 to 86 s each on 16 vCPUs (AMD EPYC).", "RPBE bands of a bulk crystal, in VASP (5 atoms): 104 s on 32 vCPUs (AMD EPYC).", "PBEsol bands with spin–orbit coupling of a bulk crystal, in VASP (5 atoms): 819 s on 32 vCPUs (AMD EPYC).", "PBEsol relaxation of a film, in VASP, 2 runs (5 atoms): 43 to 131 s each on 16 vCPUs (AMD EPYC, Intel Xeon).", "r²SCAN relaxation of a film, in VASP (5 atoms): 84 s on 16 vCPUs (Intel Xeon).", "r²SCAN single point of a film, in VASP, 2 runs (5 atoms): 141 to 218 s each on 16 vCPUs (AMD EPYC, Intel Xeon).", "r²SCAN bands of a film, in VASP (5 atoms): 1,309 s on 16 vCPUs (AMD EPYC).", "r²SCAN single point of a bulk crystal, in VASP (5 atoms): 188 s on 16 vCPUs (AMD EPYC).", "PBEsol bands of a film, in VASP (5 atoms): 776 s on 16 vCPUs (AMD EPYC).", "PBEsol single point of a bulk crystal, in VASP (5 atoms): 92 s on 16 vCPUs (Intel Xeon).", "RPBE bands of a film, in VASP (5 atoms): 786 s on 16 vCPUs (AMD EPYC).", "RPBE single point of a bulk crystal, in VASP (5 atoms): 55 s on 16 vCPUs (Intel Xeon).", "PBEsol bands with spin–orbit coupling of a film, in VASP (5 atoms): 2,512 s on 16 vCPUs (Intel Xeon)."]}